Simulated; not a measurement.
{"formula": "Tl2Ca3O6", "space_group": "Pbam", "property": "band gap under pressure", "method": {"name": "r²SCAN, from cells of slightly less and more volume with the shape and atoms relaxed, at 0 K", "program": "dft", "known_error": "In our tests of r²SCAN on nine mostly stiff crystals without moments, the gap's dE/d ln V was on average 1.0 eV from the measured one and its dE/dP 7 meV per GPa, though a soft crystal's error per GPa can be many times that."}, "notes": ["The slopes leave out spin–orbit coupling, which can change them."], "caution": "Some of these results are doubtful; see the notes after them.", "structure": {"cell": {"a": 11.266, "b": 16.521, "c": 3.337}, "sites": [["Tl", "4g", 0.0851, 0.1481, 0], ["Tl", "4g", 0.1348, 0.5454, 0], ["Ca", "4h", 0.1036, 0.3539, 0.5], ["Ca", "4h", 0.1339, 0.9595, 0.5], ["Ca", "4h", 0.1717, 0.7256, 0.5], ["O", "2a", 0, 0, 0], ["O", "2d", 0, 0.5, 0.5], ["O", "4g", 0.0535, 0.6599, 0], ["O", "4g", 0.191, 0.2613, 0], ["O", "4g", 0.2188, 0.4321, 0], ["O", "4h", 0.0421, 0.8333, 0.5], ["O", "4h", 0.2156, 0.0956, 0.5]], "relaxed_in": "r²SCAN", "starting_structure": "a measured one from the Crystallography Open Database"}, "values": {"gap_slope_with_pressure_meV_per_GPa": 8.7, "gap_slope_with_log_volume_eV": -0.98, "least_direct_gap_slope_with_log_volume_eV": -0.98, "hydrostatic_bulk_modulus_GPa": 112}, "ground_state": {"method": "r²SCAN", "program": "dft", "energy_above_hull_meV_per_atom": 0, "band_gap_eV": 1.09, "band_gap_with_spin_orbit_eV": 1.09, "magnetic_order": "none"}, "notes_on_the_results": {"notes": ["With 2% less and more volume (steps of 0.02 in ln V), and the shape and atoms relaxed, the pressure changes by +2.35 and −2.13 GPa, which is a bulk modulus of 112 GPa. Each 1% of volume changes a by 0.30%, b by 0.40% and c by 0.30%.", "The r²SCAN gap changes by +20 meV when squeezed and by −19 meV when stretched, so dE/d ln V is −0.98 eV and dE/dP is 8.7 meV per GPa.", "The gap stays direct, so the least direct gap has nearly the same slope.", "A slope of under 1 eV in the volume is within the method's error, so even its sign is unsure.", "The remaining notes are on the crystal's structure and ground state.", "At its size, the gap in r²SCAN is typically 20 to 40% too narrow, by our tests, and can be under half the real one."]}, "run_times": {"this_property": ["r²SCAN relaxation in a fixed cell, 6 runs (44 atoms, 72 k-points): from 56 s (3 steps) to 2.4 min (5 steps) on 16 vCPUs, summing to 8.3 min.", "r²SCAN single point with band energies, 3 runs (44 atoms, 20 k-points): from 9 s (bands at 20 k-points) to 45 s (bands at 52 k-points) on 16 vCPUs, summing to 83 s.", "Together these used 2.6 vCPU-hours."]}}